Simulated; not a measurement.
{"formula": "ZnV2O4", "space_group": "I4_1/a", "property": "core-level shift in X-ray photoemission", "of": {"line": "Zn 2p", "reference": "zinc, in space group 194"}, "method": {"name": "r²SCAN without a U or spin–orbit coupling, with a core electron taken out of one atom in a supercell of 56 atoms, and the valence electrons relaxed (ΔSCF). Our own script subtracts the reference crystal's result", "program": "VASP 6.6.1, with our DFT code and pydefect 0.10.1 for a charged supercell's images", "known_error": "Our only tests on magnets were ten lines of Fe, Co, Ni, NiO, Co₃Sn₂S₂, CuBi₂O₄ and VN (to which r²SCAN gives moments), of which divalent Cu's lay 1.5 eV below the measured one, and the others from 0.7 below to 0.4 above, while in ionic oxides without moments most lines were about 1 eV too high."}, "notes": ["The hole leaves the supercell charged. The screening part includes a correction of +0.42 eV for its periodic images, with the electrons' permittivity of 5.7 to 6.4 that our DFT code gives in PBEsol+U.", "Counted from the valence band's top, as the known error's measurements of such crystals are too, a shift tells as much of that top as of the atom's charge. Counted from the Fermi level, as most spectra are, the line would lie higher by up to that top's real distance from the conduction band. The top is r²SCAN's, whose error differs between kinds of state, so a small shift between two crystals with unlike tops may be the functional's.", "A positive shift is a higher binding energy than the reference's. The initial-state part is from the level's depth in the ground state, and the screening part is positive where the hole is screened less well than in the reference. Satellites, vibrations and surfaces are left out.", "The level's depth is from the crystal's own cell, and the screening part from two runs of the supercell with the same settings, with the hole and without. There the hole's atom is a species of its own, and the others may have softer PAW files.", "The reference was calculated at its measured structure.", "The remaining notes are on the crystal's structure and ground state.", "In our tests on oxides, the gap in r²SCAN with a U missed measured ones by 0.5 eV on average, and was about as often too wide as too narrow.", "r²SCAN+U can choose the wrong magnetic order, or give one to a crystal that really has none.", "With a U, an order of the d orbitals can distort a crystal far more than it really does."], "values": {"binding_energy_from_the_valence_band_top_eV": 1021.5, "binding_energy_shift_eV": -0.3, "initial_state_part_eV": -2.02, "screening_part_eV": 1.72, "counted_from": "the valence band's top", "reference_counted_from": "the Fermi level"}, "structure": {"origin_choice": 2, "cell": {"a": 5.976, "c": 8.332}, "sites": [["Zn", "4a", 0, 0.25, 0.125], ["V", "8d", 0, 0, 0.5], ["O", "16f", 0.0077, 0.0194, 0.7397]], "relaxed_in": "r²SCAN+U (U = 1 eV on V)", "starting_structure": "a measured one from the Crystallography Open Database"}, "ground_state": {"method": "r²SCAN+U", "program": "our DFT code", "energy_above_hull_meV_per_atom": 0, "magnetic_order": "antiferromagnetic"}, "notes_on_the_results": {"notes": ["The spins were started in the crystal's antiferromagnetic order, but without its U. The reference, zinc, is calculated with no moments allowed, so any shift includes what the moments themselves do.", "The remaining notes are on the crystal's structure and ground state.", "The crystal's relaxation began in space group Fd-3m with 14 atoms in the primitive cell, and didn't keep that symmetry."]}, "run_times": {"this_property": ["Our DFT code, PBEsol+U DFPT permittivity and Born charges with their ground state (28 atoms, 108 k-points, 144-point k-mesh for the field's response in a reduced basis, spin-polarised): 6.7 min on 32 vCPUs (AMD EPYC).", "pydefect, image-charge correction: 1 s on 4 vCPUs (Intel Xeon).", "Its runs, timed or not, include those on its reference."]}}